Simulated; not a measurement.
{"formula": "Ca2ZnSi3", "space_group": "Fmmm", "property": "surface energy and work function", "of": {"face": "(0 0 1)", "termination": "half a plane of Ca, with 2 Si at 1.17 Å beneath it as cut"}, "method": {"name": "r²SCAN on a slab", "program": "dft", "known_error": "In our r²SCAN tests, work functions were 0.2 eV too low on average and up to 0.7 (37 faces of 16 crystals), and five elements' mean surface energies within 21% of measurement; compounds' are untested."}, "notes": ["The surface stress is rough: in our test on one face of a metal, it went from 0.8 to 1.9 N/m with the mesh and the thickness.", "The cut leaves half of one plane on each side, and a face that ends in a whole plane can have very different values.", "The cut breaks 28.3 Ca–Si (3.16 to 3.22 Å), 5.7 Ca–Zn (3.22 Å) and 5.7 Si–Si (2.33 Å) bonds per nm², for the two new faces together.", "The slab is bare and stoichiometric. A learned potential (PET-OMat) chose its cut and starting positions, from which r²SCAN relaxed it, with its middle held. A reconstruction may have been missed, and no other thickness was tried."], "caution": "The crystal's structure or ground state is in some doubt; see the notes after the results.", "structure": {"cell": {"a": 8.11, "b": 8.718, "c": 14.036}, "sites": [["Ca", "8f", 0.25, 0.25, 0.25], ["Ca", "8h", 0, 0.2449, 0], ["Zn", "8i", 0, 0, 0.3336], ["Si", "8i", 0, 0, 0.1659], ["Si", "16n", 0.2491, 0, 0.4169]], "relaxed_in": "r²SCAN", "starting_structure": "a calculated one, made by putting other elements into a structure from the Materials Project or the Crystallography Open Database and relaxing it with the learned potential PET-OMat", "slab": {"atoms": 48, "thickness_A": 14.0, "surface_cell": {"a": 8.11, "b": 8.72, "gamma": 90.0}}}, "values": {"surface_energy_J_per_m2": 1.1, "work_function_eV": 3.0, "tensile_surface_stress_averaged_over_directions_N_per_m": 0.6, "outer_atoms_move_out_from_slab_middle_A": {"Ca": -0.11}}, "ground_state": {"method": "r²SCAN", "program": "dft", "energy_above_hull_meV_per_atom": 0, "magnetic_order": "none"}, "notes_on_the_results": {"notes": ["Another cut of this face gives 1.15 J/m², as the mean of its two sides.", "Another cut of this face gives 1.11 J/m².", "The remaining notes are on the crystal's structure and ground state.", "Learned potentials relaxed some other structures of this formula and put them higher, and DFT didn't calculate them, so one may still be lower."]}, "run_times": {"this_property": ["The learned potential PET-OMat, first guess at the structure, which DFT may not use (12 atoms): 8 s on 4 vCPUs (Intel Xeon).", "The learned potential PET-OMat, screening and relaxations of candidate slabs, 3 runs (at most 112 atoms): from 50 s (1 face) to 4.9 min (13 faces) on 16 vCPUs (AMD EPYC), summing to 6.8 min.", "r²SCAN relaxation in a fixed cell, 8 runs (cell with vacuum): from 39 s (48 atoms, 25 k-points, 4 steps) to 87 s (48 atoms, 25 k-points, 6 steps) on 16 vCPUs (Intel Xeon), summing to 8.8 min.", "r²SCAN single point, 11 runs: from 18 s (12 atoms, 10×10×10 k-mesh) to 92 s (48 atoms, 49 k-points, cell with vacuum) on 16 vCPUs, summing to 8.8 min.", "r²SCAN single point (12 atoms, 840 k-points): 2.3 min on 4 vCPUs (Intel Xeon).", "Together these used 6.7 vCPU-hours.", "These runs were for 8 cuts of its faces together."]}}